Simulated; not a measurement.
{"formula": "Zr9O2N4", "space_group": "P-3c1", "property": "Bader charges", "method": {"name": "r²SCAN, with Bader's analysis of the density", "program": "our DFT code", "known_error": "In our tests on over 100 crystals, our DFT code's and VASP's mean charges of an element differed by 0.01 e in the median, and by about 0.3 e at most, in perchlorates, where our DFT code's match a calculation with all the electrons."}, "notes": ["Sites are numbered by element in the order of the structure's list, and are given only where an element's atoms differ by 0.05 e or more.", "A Bader charge is not an oxidation state: in a salt it's usually smaller, and in an alloy it also counts how the atoms share the space.", "Our own script averages the atoms' charges, and gives any maximum of the density on a bond between two like atoms of a non-metal or metalloid to those atoms.", "Electrons between the atoms, as in an electride, count as an atom's unless the density has a maximum there."], "structure": {"cell": {"a": 5.649, "c": 15.674}, "sites": [["Zr", "6f", 0.3325, 0, 0.25], ["Zr", "12g", 0.0076, 0.344, 0.5828], ["O", "4c", 0, 0, 0.1633], ["N", "4d", "1/3", "2/3", 0.1722], ["N", "4d", "1/3", "2/3", 0.4954]], "relaxed_in": "r²SCAN", "starting_structure": "a calculated one from the Alexandria database"}, "values": {"mean_charges_e": {"Zr": 1.18, "O": -1.49, "N": -1.92}, "charges_of_unlike_sites_e": {"Zr1": 1.13, "Zr2": 1.21}, "mean_basin_volumes_Å3": {"Zr": 16.3, "O": 10.7, "N": 12.0}}, "ground_state": {"method": "r²SCAN", "program": "our DFT code", "energy_above_hull_meV_per_atom": 29, "magnetic_order": "none"}, "run_times": {"this_property": ["Our DFT code, r²SCAN single point with Bader charges (30 atoms, 243 k-points): 30 s on 16 vCPUs (AMD EPYC)."]}}